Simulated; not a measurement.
{"property": "capture of carriers at a defect's level", "host": "diamond", "formula": "C", "space_group": "Fd-3m", "defect": "Mg on a site of C", "symbol": "Mg_C", "level": "(-1/-2)", "series": ["Capture at the levels of Mg_C in diamond", "Capture at the (-1/-2) level of Mg_C in diamond, alone and with a neighbouring defect", "Capture at the (-1/-2) level of defects on a site of C in diamond", "Capture at the (-1/-2) level of Mg on a group-IV site, in several hosts"], "method": "Every value is calculated by DFT, and not measured, in our plane-wave PAW DFT code. Each is under its method's name: the screened hybrid HSE06; DD-r²SCAN, which is r²SCAN with a share of 1/ε∞ = 0.173 of unscreened exact exchange; the middle-range hybrid HISS; or plain r²SCAN, whose gap is too narrow. The cell has 216 sites, on r²SCAN's lattice, with a shifted 2×2×2 k-mesh and smooth cutoffs centred on 390 eV (HSE06, DD-r²SCAN, HISS and r²SCAN). Each charge's start came from a search of many sites, shapes and spins in r²SCAN and HSE06, on an earlier build. HSE06 relaxed those starts. To find two states that a downhill path joins, one charge's structure is then given the other charge and relaxed. Each method relaxed both states at those spins, and followed each along the line through the minima, with closed shells kept unpolarised. Lower electronic states were searched for at both minima's structures, and not at the other points. The points take a looser SCF tolerance than the default, which moved a test's energy by under 0.2 meV. Where the carrier leaves its orbital on the defect, the difference of the two curves is extended as a straight line. Levels have Kumagai and Oba's correction (Phys. Rev. B 89, 195205), and count from that method's own band edges. Cross-sections follow Alkauskas, Yan and Van de Walle (Phys. Rev. B 90, 075202), on each method's anharmonic curves. All take HSE06's electron–phonon coupling with the bands within 26 meV of the edge, uncorrected for the cell's charge, and a point charge's Sommerfeld factor at HSE06's harmonic mean mass. That analysis is by our own code. There is no spin–orbit coupling, dispersion term, vibrational entropy or narrowing of the gap by vibrations.", "lab_check": {"result": "This kind missed most of the marks that were set before it was compared with measurements. Only its levels passed. The figures are HSE06's, mostly for Si, Ge and GaN, and no gate oxide or silicon nitride was checked.", "levels": "Passed in HSE06 and DD-r²SCAN, and missed in the other two. 55 of 57 were found, and missed by 0.13 eV on average (10% of the gap), and by up to 0.67. DD-r²SCAN's missed by 0.13, HISS's by 0.18 and r²SCAN's by 0.28. Differences within a host missed by 0.14 eV, which is 90% of their mean size, though those over 0.2 eV had the right sign in 93% of pairs. The only three in oxides (Ga₂O₃ and ZnO) were all about 0.4 eV too shallow (34 to 71% of their depth). HSE06's gaps of GaN and AlN are 8% too narrow, and the other hybrids' 5 to 16% too wide. Oxides' gaps may be further off.", "relaxation_energies": "Missed. 20 were too large by 0.17 eV on average (53% of the measured mean), as an offset and not a factor, and the other hybrids' were larger still. In GaN about 0.07 eV of that comes from how the measured ones are defined. Changes within a host were good to 28%, and those over 0.1 eV had the right sign in 96% of pairs. Ten phonon energies were 37% too low, largely as they leave out the ions beyond the cell.", "light": "Missed. All 16 energies were too low, by 0.45 eV on average (17%; DD-r²SCAN's missed by 12% and HISS's by 11%) and by up to 1.3 in ZnO, though changes over 0.2 eV within a host all had the right sign. Ten widths in GaN were within 11% on average, but their order was unreliable.", "cross_sections": "Missed badly. 30 of 44 got a value. The 16 that release under three times their relaxation energy were off by a median factor of 10, and by up to 10⁵. The other 14 were off by a median factor of about 6,000, and by up to 10¹⁰ or more, nearly all too low, as were all 7 at attractive centres.", "barriers": "Missed. The cross-sections' own had a value for only 11, which missed by 0.02 eV on average, or as much as their size. Of the 16 classical barriers on the curves, 8 were under 0.1 eV, and the rest were 0.12 to 2.3 eV. So a high barrier or a small cross-section here doesn't show that the real capture is slow."}, "known_error": "A random sample, of 69 levels of 25 defects, was repeated in HSE06 in a cell about twice as large, at one k-point. In gaps over 2 eV the levels moved by 0.3% of the gap on average, the relaxation energies by 1.5% of their mean and the barriers by 5% of theirs. In narrower gaps those were 1.3%, 7% and 27%, the last mostly in a few cases. Cross-sections typically moved under twofold, but at worst by over 10⁵ (in Ge). By the later, fuller set of those repeats, about one in nine distances between the minima, and one in seven Huang–Rhys factors, moved by 10% or more. Searching 26 crossings in all coordinates changed their barriers by about 20% of their mean, and lowered 5 by over 0.1 eV. In a small cell, VASP's HSE06 repeated 172 sums of the two relaxation energies to 0.3% of their mean in the wider gaps, and to 0.5% in the narrower. In one more it ended in another electronic state, and was 55% higher. A barrier that rests on an extended curve is rough. Searching 61 defects again, with three times the random moves, found a lower state at 7 of their 183 stable charges (4%).", "definitions": "Q is the mass-weighted distance along the straight line from the higher charge's minimum (x = 0) to the lower's (x = 1). A charge's relaxation energy is its energy at the other's structure above its own minimum. Its phonon energy is from the cell's curvature along Q about that minimum, and its Huang–Rhys factor counts the phonons in its relaxation. A barrier on the curves is the least classical energy at which the two states meet, with the carrier at its band's edge. Tunnelling or a crossing off the line can make a real activation energy far lower, and a repulsive centre's field adds to it. Marcus's is (released − λ)²/4λ, for the mean relaxation energy λ, where the two are within twofold. A capture is inverted if it releases more than the final charge's relaxation energy. Light's energies are vertical ones, between the level and that band's edge. They're given where they lie in the gap and both charges keep the carrier on the defect, and don't show that it glows. A width is at half height, for a Gaussian. It takes one vibration along the line for all those in the cell, and so is narrower than they would give wherever soft and stiff ones both take part. A cross-section is for direct capture by many phonons alone, into one final structure, and is the coefficient over √(3kT/m), with the density-of-states mass. It leaves out capture through excited or hydrogen-like states, other vibrations, Auger capture and light, so a real one can be far larger. The carrier is taken to be in its band, though many oxides trap holes by themselves. A host's atom between the sites, with an empty site beside it, has sometimes just swung aside by about 1 Å, with its bonds whole. A small v is a vacancy.", "band_gap_eV": {"HSE06": 5.29, "DD-r²SCAN": 5.59, "HISS": 6.02, "r²SCAN": 4.36}, "level_above_valence_band_eV": {"HSE06": 2.93, "DD-r²SCAN": 3.07, "HISS": 3.26, "r²SCAN": 2.52}, "distance_between_the_minima_u½Å": {"HSE06": 0.33, "DD-r²SCAN": 0.37, "HISS": 0.39, "r²SCAN": 0.19}, "longest_move_of_an_atom_Å": {"HSE06": 0.05, "DD-r²SCAN": 0.06, "HISS": 0.07, "r²SCAN": 0.02}, "states": [{"charge": -1, "net_spin_μB": 1, "structure_in_HSE06": "One Mg lies on a 4-fold site of C, with 12 C at 1.83 to 2.57 Å. Only an atom's twelve nearest neighbours are counted, and others may be as near as the last.", "relaxation_is_a_rough_one_from_an_extended_curve_in": "r²SCAN", "relaxation_energy_eV": {"HSE06": 0.13, "DD-r²SCAN": 0.15, "HISS": 0.18, "r²SCAN": 0.04}, "phonon_energy_meV": {"HSE06": 100, "DD-r²SCAN": 95, "HISS": 97, "r²SCAN": 97}, "Huang_Rhys_factor": {"HSE06": 1.3, "DD-r²SCAN": 1.6, "HISS": 1.8, "r²SCAN": 0.43}}, {"charge": -2, "net_spin_μB": 0, "structure_in_HSE06": "One Mg lies on a 4-fold site of C, with 12 C at 1.83 to 2.56 Å. Only an atom's twelve nearest neighbours are counted, and others may be as near as the last.", "relaxation_energy_eV": {"HSE06": 0.14, "DD-r²SCAN": 0.16, "HISS": 0.19, "r²SCAN": 0.04}, "phonon_energy_meV": {"HSE06": 106, "DD-r²SCAN": 102, "HISS": 103, "r²SCAN": 98}, "Huang_Rhys_factor": {"HSE06": 1.4, "DD-r²SCAN": 1.6, "HISS": 1.8, "r²SCAN": 0.44}}], "electron_capture": {"reaction": "Mg_C(-1) + e⁻ → Mg_C(-2)", "centre": "repulsive", "energy_released_eV": {"HSE06": 2.37, "DD-r²SCAN": 2.51, "HISS": 2.76, "r²SCAN": 1.84}, "barrier_rests_on_an_extended_curve_in": "DD-r²SCAN and HISS", "barrier_on_the_curves_eV": {"HSE06": "over 2.5", "DD-r²SCAN": "over 2.5", "HISS": "over 2.5", "r²SCAN": "over 2.5"}, "Marcus's_barrier_eV": {"HSE06": "over 2.5", "DD-r²SCAN": "over 2.5", "HISS": "over 2.5", "r²SCAN": "over 2.5"}, "emitted_light_eV": {"HSE06": 2.22, "DD-r²SCAN": 2.35, "HISS": 2.57, "r²SCAN": 1.8}, "its_width_at_0_K_eV": {"HSE06": 0.29, "DD-r²SCAN": 0.3, "HISS": 0.32, "r²SCAN": 0.15}, "absorbed_light_that_frees_the_carrier_eV": {"HSE06": 2.5, "DD-r²SCAN": 2.66, "HISS": 2.93}, "doubts_on_the_cross_section": "In HSE06 the capture releases over three times its relaxation energy, where one vibration gives far too little, and other routes usually take over. The coupling is that of one of several orbitals of nearly the same energy, so the carrier's own may differ.", "direct_multiphonon_cross_section_at_300_K_cm²": {"HSE06": "under 1e-24", "DD-r²SCAN": "under 1e-24", "HISS": "under 1e-24", "r²SCAN": "under 1e-24"}, "in_HSE06": {"coupling_eV_per_u½Å": 0.057, "coupling_taken_at": "Mg_C(-2)", "Sommerfeld_factor_at_300_K": 0.00065}}, "hole_capture": {"reaction": "Mg_C(-2) + h⁺ → Mg_C(-1)", "centre": "attractive", "energy_released_eV": {"HSE06": 2.93, "DD-r²SCAN": 3.07, "HISS": 3.26, "r²SCAN": 2.52}, "barrier_rests_on_an_extended_curve_in": "HSE06, DD-r²SCAN, HISS and r²SCAN", "barrier_on_the_curves_eV": {"HSE06": "over 2.5", "DD-r²SCAN": "over 2.5", "HISS": "over 2.5", "r²SCAN": "over 2.5"}, "Marcus's_barrier_eV": {"HSE06": "over 2.5", "DD-r²SCAN": "over 2.5", "HISS": "over 2.5", "r²SCAN": "over 2.5"}, "emitted_light_eV": {"HSE06": 2.79, "DD-r²SCAN": 2.92, "HISS": 3.09}, "its_width_at_0_K_eV": {"HSE06": 0.27, "DD-r²SCAN": 0.28, "HISS": 0.31}, "absorbed_light_that_frees_the_carrier_eV": {"HSE06": 3.07, "DD-r²SCAN": 3.24, "HISS": 3.45, "r²SCAN": 2.56}, "doubts_on_the_cross_section": "In HSE06 the capture releases over three times its relaxation energy, where one vibration gives far too little, and other routes usually take over. An attractive centre often captures much faster through its hydrogen-like states.", "direct_multiphonon_cross_section_at_300_K_cm²": {"HSE06": "under 1e-24", "DD-r²SCAN": "under 1e-24", "HISS": "under 1e-24", "r²SCAN": "under 1e-24"}, "in_HSE06": {"coupling_eV_per_u½Å": 0.068, "coupling_taken_at": "Mg_C(-1)", "Sommerfeld_factor_at_300_K": 32.0}}, "agreement_between_methods": {"the_level_lies": {"in the gap's upper half": "HSE06, DD-r²SCAN, HISS and r²SCAN"}, "the_lower_barrier_on_the_curves_is": {"neither, within 0.05 eV or both too high": "HSE06, DD-r²SCAN, HISS and r²SCAN"}, "the_electron's_capture_is": {"inverted": "HSE06, DD-r²SCAN, HISS and r²SCAN"}, "the_hole's_capture_is": {"inverted": "HSE06, DD-r²SCAN, HISS and r²SCAN"}, "range_of_λ_among_the_hybrids_as_percent_of_its_mean": 27}, "atoms_in_HSE06": {"orbital_that_takes_the_carrier": "By Löwdin's projections at x = 0.5 and one k-point, which can make like atoms differ, it has 52% on C4 (mostly p), 6% on C1 (mostly p) and 6% on C2 (mostly p), and 4% on the half of the atoms that is furthest from the defect.", "bonds_and_near_distances_that_change_most_Å_from_-1_to_-2": ["C4–Mg1 1.875 → 1.833", "C5–C8 1.544 → 1.523", "C7–C9 1.544 → 1.523", "C6–C10 1.544 → 1.523", "C6–Mg1 2.547 → 2.562", "C7–Mg1 2.546 → 2.561"], "columns": "atom | place at x = 0, in Å from the defect's middle | move to x = 1, in Å | moments at x = 0 and 1, in μB", "nearest_atoms": ["Mg1 | 0.00 0.00 0.00 | -0.01 -0.01 0.00 | 0.07 0.00", "C1 | -1.05 -1.05 1.06 | -0.01 -0.01 -0.01 | 0.03 0.00", "C2 | 1.06 -1.05 -1.05 | -0.01 -0.01 -0.01 | 0.03 0.00", "C3 | -1.05 1.06 -1.05 | -0.01 -0.01 -0.01 | 0.03 0.00", "C4 | 1.08 1.08 1.08 | -0.03 -0.03 -0.03 | 0.41 0.00", "C5 | 1.80 0.00 1.80 | 0.01 0.03 0.01 | 0.03 0.00", "C6 | 1.80 1.80 0.00 | 0.01 0.01 0.03 | 0.03 0.00", "C7 | 0.00 1.80 1.80 | 0.03 0.01 0.01 | 0.03 0.00", "C8 | 2.69 0.89 2.69 | 0.00 -0.01 0.00 | 0.04 0.00", "C9 | 0.89 2.69 2.69 | -0.01 0.00 0.00 | 0.04 0.00", "C10 | 2.69 2.69 0.89 | 0.00 0.00 -0.01 | 0.04 0.00"]}, "curves_in_HSE06": {"columns": "x | Q in u½Å | the cell's energy in eV above its own minimum, of Mg_C(-1) | of Mg_C(-2). Brackets mark a point that the curve leaves out, as one charge's electrons are changing their state there or before it, and a dash one that wasn't obtained.", "points": ["-4.70 | -1.56 | 2.586 | 3.787", "-3.38 | -1.13 | 1.386 | 2.393", "-2.17 | -0.72 | 0.589 | 1.325", "-1.03 | -0.34 | 0.136 | 0.568", "0.00 | 0.00 | 0.000 | 0.144", "0.25 | 0.08 | 0.008 | 0.081", "0.50 | 0.17 | 0.033 | 0.036", "0.75 | 0.25 | 0.075 | 0.009", "1.00 | 0.33 | 0.134 | 0.000", "1.98 | 0.66 | (0.247) | 0.146", "2.97 | 0.99 | – | 0.611", "3.95 | 1.31 | – | 1.410", "4.95 | 1.65 | – | 2.610"]}, "host_crystal": {"primitive_cell_Å": ["0.0000 1.7799 -1.7799", "-1.7799 -1.7799 0.0000", "0.0000 1.7799 1.7799"], "supercell_matrix": [[-3, 0, 3], [-3, 0, -3], [-3, -6, -3]], "nearest_image_Å": 10.7, "means_over_directions_in_r²SCAN": {"optical_permittivity": 5.78, "static_permittivity": 5.78}, "masses_of_one_band_and_valley_in_HSE06": {"electron": {"density_of_states": 0.48, "harmonic_mean": 0.37}, "hole": {"density_of_states": 0.61, "harmonic_mean": 0.33}}}, "run_times": ["HSE06 relaxation and search for lower electronic states in our DFT code, 3 runs (216 atoms): 24 to 36 s each on one H100.", "HSE06 in our DFT code: both charges' relaxations, the points of both curves, and the searches for lower electronic states (216 atoms): 224 s on one H100.", "HSE06 relaxation of the perfect supercell, and band edges in the primitive cell, in our DFT code (216 atoms): 9 s on one H200.", "HSE06 electron–phonon couplings with the band edges in our DFT code (216 atoms): 141 s on one H100.", "DD-r²SCAN in our DFT code: both charges' relaxations, the points of both curves, and the searches for lower electronic states (216 atoms): 219 s on one H100.", "DD-r²SCAN relaxation of the perfect supercell, and band edges in the primitive cell, in our DFT code (216 atoms): 15 s on one H200.", "HISS in our DFT code: both charges' relaxations, the points of both curves, and the searches for lower electronic states (216 atoms): 263 s on one H100.", "HISS relaxation of the perfect supercell, and band edges in the primitive cell, in our DFT code (216 atoms): 27 s on one H200.", "r²SCAN in our DFT code: both charges' relaxations, the points of both curves, and the searches for lower electronic states (216 atoms): 1,245 s on 32 vCPUs (AMD EPYC 9755).", "r²SCAN relaxation of the perfect supercell, and band edges in the primitive cell, in our DFT code (216 atoms): 27 s on 32 vCPUs (Intel Xeon)."]}